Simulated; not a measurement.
{"material": "ZnO/Mg₀.₁₂₅Zn₀.₈₇₅O on ZnO(0001)", "family": "junctions of wurtzite nitrides and oxides", "design": {"substrate": "ZnO", "face": "0001", "first": "ZnO", "second": "Mg0.125Zn0.875O"}, "junction": "ZnO/Mg₀.₁₂₅Zn₀.₈₇₅O on ZnO(0001)", "substrate": "ZnO", "face": "0001", "method": "VASP. Each layer is strained to the substrate's lattice and relaxed in r²SCAN+rVV10. Its band edges are HSE06's, plus the shift that spin–orbit coupling gives the valence edge in r²SCAN. A superlattice of the two, relaxed in r²SCAN, lines them up. An alloy's conduction edge is the centre of its lowest unfolded valley.", "check_against_measurements": {"summary": "Against ten measured wurtzite junctions, all with GaN or ZnO as one side, changes in the barrier for holes were worse than predicting none. That comes from ScAlN on GaN, which missed a second-hand value (Jin et al., 2020, as quoted by Lonergan et al., 2026) by 0.79 eV. Our DFT code gives the same barrier within 0.01, and the cause is unchecked. Scandium was left out of these rules after that was seen. The other nine missed by 0.07 on average, where their measured barriers average only 0.11 and none is over 0.25, so they miss the bar too. Of four barriers for electrons, two came out at about half the measured value, and one at over twice it. Larger barriers are unchecked, and the gaps weren't scored.", "properties": {"barrier for electrons": {"bar": "missed, with only four measured junctions against the six needed, which were 0.18 eV off on barriers that average 0.33", "least_change_taken_as_resolved": "0.35 eV"}, "barrier for holes": {"bar": "missed, with an error in a change of 0.25 eV, or 0.09 without one junction with scandium, where predicting no change has 0.17 and the bar is half of that", "least_change_taken_as_resolved": "0.35 eV"}}, "failed": {"barrier for holes, counting one junction with scandium, which was then left out of the family": "an error in a change of 0.25 eV, against a bar of 0.09 and 0.17 for predicting no change"}}, "limits": "The atoms are at rest and the interfaces abrupt. Each layer is taken as coherent and uniform, whether or not it could be grown so. This method's gaps are mostly too small, by up to about 0.3 eV in cubic III–V compounds, 0.5 in cubic II–VI ones and 0.9 in ZnO, so it can close a narrow gap that is really open. On this polar face the layers' polarisation gives them fields. The barriers are the steps at the interfaces, without those. An alloy's small cell can split its top valence bands without any strain, which lifts its valence edge. The small cell also mixes the valleys, so the conduction edge can lie 0.3 eV above the cell's lowest level, and is then uncertain by about 0.1. The line-up is the mean over two cuts of the alloy's cell, of which the first is shown.", "definition": "A barrier is the step in energy that a carrier meets in passing from the first layer into the second, as the mean of the superlattice's two interfaces. For electrons it is the second layer's conduction edge less the first's, and for holes the first layer's valence edge less the second's.", "barriers_eV": {"HSE06": {"electrons": 0.167, "holes": 0.102}, "HSE06 with spin–orbit coupling": {"electrons": 0.167, "holes": 0.104}}, "alignment_as_calculated": "of type I, with both carriers in the first layer, though its smaller barrier is near enough to zero for the method's error to change the type", "fields_along_0001_in_the_superlattices_layers_MV_per_cm": [-0.4, 0.4], "first_layer": {"material": "ZnO", "cell": "four atoms", "unstrained_a_by_Vegards_law_A": 3.228, "mean_strain_in_plane_percent": 0.0, "strain_along_growth_axis_percent": -0.02, "mean_tensile_stress_in_plane_GPa": -0.1, "mean_bond_lengths_A": {"Zn–O": 1.97}, "band_gap_eV": {"HSE06": 2.491, "HSE06 with spin–orbit coupling": 2.472}, "HSE06_valleys_above_conduction_edge_eV": {"Γ": [-0.0], "U": [4.82, 4.82, 4.82], "M": [5.35, 5.35, 5.35], "K": [6.86]}, "r2SCAN_splitting_of_top_two_valence_bands_eV": 0.036, "structure_before_relaxing": {"cell_A": [[3.228, 0.0, 0.0], [-1.614, 2.796, 0.0], [0.0, 0.0, 5.214]], "symbols": ["Zn", "O", "Zn", "O"], "positions_A": [[0.0, 1.864, 1.304], [0.0, 1.864, 3.259], [1.614, 0.932, 3.91], [1.614, 0.932, 0.652]]}, "structure_after_relaxing": {"cell_A": [[3.228, 0.0, 0.0], [-1.614, 2.796, 0.0], [0.0, 0.0, 5.213]], "symbols": ["Zn", "O", "Zn", "O"], "positions_A": [[0.0, 1.864, 1.293], [-0.0, 1.864, 3.268], [1.614, 0.932, 3.899], [1.614, 0.932, 0.662]]}}, "second_layer": {"material": "Mg0.125Zn0.875O", "cell": "one special quasirandom structure of 32 atoms", "unstrained_a_by_Vegards_law_A": 3.229, "mean_strain_in_plane_percent": -0.03, "strain_along_growth_axis_percent": -0.15, "mean_tensile_stress_in_plane_GPa": -0.4, "mean_bond_lengths_A": {"Mg–O": 1.957, "Zn–O": 1.97}, "band_gap_eV": {"HSE06": 2.76, "HSE06 with spin–orbit coupling": 2.743}, "HSE06_valleys_above_conduction_edge_eV": {"Γ": [0.0], "U": [4.67, 4.68, 4.67], "M": [5.25, 5.26, 5.25], "K": [6.53]}, "r2SCAN_splitting_of_top_two_valence_bands_by_strain_and_the_cells_low_symmetry_eV": 0.035, "structure_before_relaxing": {"cell_A": [[6.456, 0.0, 0.0], [-3.228, 5.591, 0.0], [0.0, 0.0, 10.426]], "symbols": ["Mg", "O", "Zn", "O", "Zn", "O", "Zn", "O", "Zn", "O", "Mg", "O", "Zn", "O", "Zn", "O", "Zn", "O", "Zn", "O", "Zn", "O", "Zn", "O", "Zn", "O", "Zn", "O", "Zn", "O", "Zn", "O"], "positions_A": [[0.0, 1.864, 1.303], [0.0, 1.864, 3.258], [1.614, 0.932, 3.91], [1.614, 0.932, 0.652], [0.0, 1.864, 6.516], [0.0, 1.864, 8.471], [1.614, 0.932, 9.123], [1.614, 0.932, 5.865], [-1.614, 4.659, 1.303], [-1.614, 4.659, 3.258], [0.0, 3.727, 3.91], [0.0, 3.727, 0.652], [-1.614, 4.659, 6.516], [-1.614, 4.659, 8.471], [0.0, 3.727, 9.123], [0.0, 3.727, 5.865], [3.228, 1.864, 1.303], [3.228, 1.864, 3.258], [4.842, 0.932, 3.91], [4.842, 0.932, 0.652], [3.228, 1.864, 6.516], [3.228, 1.864, 8.471], [4.842, 0.932, 9.123], [4.842, 0.932, 5.865], [1.614, 4.659, 1.303], [1.614, 4.659, 3.258], [3.228, 3.727, 3.91], [3.228, 3.727, 0.652], [1.614, 4.659, 6.516], [1.614, 4.659, 8.471], [3.228, 3.727, 9.123], [3.228, 3.727, 5.865]]}, "structure_after_relaxing": {"cell_A": [[6.456, 0.0, 0.0], [-3.228, 5.591, 0.0], [0.0, 0.0, 10.408]], "symbols": ["Mg", "O", "Zn", "O", "Zn", "O", "Zn", "O", "Zn", "O", "Mg", "O", "Zn", "O", "Zn", "O", "Zn", "O", "Zn", "O", "Zn", "O", "Zn", "O", "Zn", "O", "Zn", "O", "Zn", "O", "Zn", "O"], "positions_A": [[-0.0, 1.861, 1.275], [-0.0, 1.883, 3.24], [1.596, 0.937, 3.889], [1.607, 0.936, 0.663], [0.0, 1.874, 6.509], [0.0, 1.863, 8.485], [1.621, 0.922, 9.097], [1.608, 0.932, 5.868], [-1.613, 4.667, 1.29], [-1.606, 4.661, 3.268], [-0.0, 3.73, 3.886], [-0.0, 3.721, 0.676], [-1.611, 4.656, 6.494], [-1.615, 4.652, 8.468], [-0.0, 3.733, 9.107], [0.0, 3.727, 5.85], [3.228, 1.85, 1.291], [3.228, 1.864, 3.27], [4.86, 0.937, 3.889], [4.849, 0.936, 0.663], [3.228, 1.862, 6.486], [3.228, 1.858, 8.463], [4.835, 0.922, 9.097], [4.848, 0.932, 5.868], [1.613, 4.667, 1.29], [1.606, 4.661, 3.268], [3.228, 3.739, 3.883], [3.228, 3.723, 0.666], [1.611, 4.656, 6.494], [1.615, 4.652, 8.468], [3.228, 3.718, 9.099], [3.228, 3.727, 5.864]]}}, "superlattice_before_relaxing": {"cell_A": [[6.456, 0.0, 0.0], [-3.228, 5.591, 0.0], [0.0, 0.0, 31.251]], "symbols": ["Zn", "O", "Zn", "O", "Zn", "O", "Zn", "O", "Zn", "O", "Zn", "O", "Zn", "O", "Zn", "O", "Zn", "O", "Zn", "O", "Zn", "O", "Zn", "O", "Zn", "O", "Zn", "O", "Zn", "O", "Zn", "O", "Zn", "O", "Zn", "O", "Zn", "O", "Zn", "O", "Zn", "O", "Zn", "O", "Zn", "O", "Zn", "O", "Mg", "O", "Zn", "O", "Zn", "O", "Zn", "O", "Zn", "O", "Mg", "O", "Zn", "O", "Zn", "O", "Zn", "O", "Zn", "O", "Zn", "O", "Zn", "O", "Zn", "O", "Zn", "O", "Zn", "O", "Zn", "O", "Mg", "O", "Zn", "O", "Zn", "O", "Mg", "O", "Zn", "O", "Zn", "O", "Zn", "O", "Zn", "O"], "positions_A": [[0.0, 1.864, 1.293], [-0.0, 1.864, 3.268], [1.614, 0.932, 3.899], [1.614, 0.932, 0.662], [0.0, 1.864, 6.506], [-0.0, 1.864, 8.481], [1.614, 0.932, 9.112], [1.614, 0.932, 5.875], [0.0, 1.864, 11.719], [-0.0, 1.864, 13.694], [1.614, 0.932, 14.325], [1.614, 0.932, 11.088], [-1.614, 4.659, 1.293], [-1.614, 4.659, 3.268], [-0.0, 3.727, 3.899], [0.0, 3.727, 0.662], [-1.614, 4.659, 6.506], [-1.614, 4.659, 8.481], [-0.0, 3.727, 9.112], [0.0, 3.727, 5.875], [-1.614, 4.659, 11.719], [-1.614, 4.659, 13.694], [-0.0, 3.727, 14.325], [0.0, 3.727, 11.088], [3.228, 1.864, 1.293], [3.228, 1.864, 3.268], [4.842, 0.932, 3.899], [4.842, 0.932, 0.662], [3.228, 1.864, 6.506], [3.228, 1.864, 8.481], [4.842, 0.932, 9.112], [4.842, 0.932, 5.875], [3.228, 1.864, 11.719], [3.228, 1.864, 13.694], [4.842, 0.932, 14.325], [4.842, 0.932, 11.088], [1.614, 4.659, 1.293], [1.614, 4.659, 3.268], [3.228, 3.727, 3.899], [3.228, 3.727, 0.662], [1.614, 4.659, 6.506], [1.614, 4.659, 8.481], [3.228, 3.727, 9.112], [3.228, 3.727, 5.875], [1.614, 4.659, 11.719], [1.614, 4.659, 13.694], [3.228, 3.727, 14.325], [3.228, 3.727, 11.088], [-0.0, 1.861, 16.914], [-0.0, 1.883, 18.879], [1.596, 0.937, 19.528], [1.607, 0.936, 16.302], [0.0, 1.874, 22.148], [0.0, 1.863, 24.124], [1.621, 0.922, 24.736], [1.608, 0.932, 21.507], [-1.613, 4.667, 16.929], [-1.606, 4.661, 18.907], [-0.0, 3.73, 19.525], [-0.0, 3.721, 16.315], [-1.611, 4.656, 22.133], [-1.615, 4.652, 24.107], [-0.0, 3.733, 24.746], [0.0, 3.727, 21.489], [3.228, 1.85, 16.93], [3.228, 1.864, 18.909], [4.86, 0.937, 19.528], [4.849, 0.936, 16.302], [3.228, 1.862, 22.125], [3.228, 1.858, 24.102], [4.835, 0.922, 24.736], [4.848, 0.932, 21.507], [1.613, 4.667, 16.928], [1.606, 4.661, 18.907], [3.228, 3.739, 19.522], [3.228, 3.723, 16.305], [1.611, 4.656, 22.133], [1.615, 4.652, 24.107], [3.228, 3.718, 24.738], [3.228, 3.727, 21.503], [-0.0, 1.861, 27.322], [-0.0, 1.883, 29.287], [1.596, 0.937, 29.936], [1.607, 0.936, 26.71], [-1.613, 4.667, 27.337], [-1.606, 4.661, 29.315], [-0.0, 3.73, 29.933], [-0.0, 3.721, 26.723], [3.228, 1.85, 27.338], [3.228, 1.864, 29.318], [4.86, 0.937, 29.936], [4.849, 0.936, 26.71], [1.613, 4.667, 27.337], [1.606, 4.661, 29.315], [3.228, 3.739, 29.93], [3.228, 3.723, 26.713]]}, "superlattice_after_relaxing": {"cell_A": [[6.456, 0.0, 0.0], [-3.228, 5.591, 0.0], [0.0, 0.0, 31.251]], "symbols": ["Zn", "O", "Zn", "O", "Zn", "O", "Zn", "O", "Zn", "O", "Zn", "O", "Zn", "O", "Zn", "O", "Zn", "O", "Zn", "O", "Zn", "O", "Zn", "O", "Zn", "O", "Zn", "O", "Zn", "O", "Zn", "O", "Zn", "O", "Zn", "O", "Zn", "O", "Zn", "O", "Zn", "O", "Zn", "O", "Zn", "O", "Zn", "O", "Mg", "O", "Zn", "O", "Zn", "O", "Zn", "O", "Zn", "O", "Mg", "O", "Zn", "O", "Zn", "O", "Zn", "O", "Zn", "O", "Zn", "O", "Zn", "O", "Zn", "O", "Zn", "O", "Zn", "O", "Zn", "O", "Mg", "O", "Zn", "O", "Zn", "O", "Mg", "O", "Zn", "O", "Zn", "O", "Zn", "O", "Zn", "O"], "positions_A": [[0.0, 1.874, 1.294], [-0.0, 1.866, 3.269], [1.615, 0.933, 3.895], [1.611, 0.935, 0.661], [0.0, 1.863, 6.502], [-0.0, 1.862, 8.479], [1.613, 0.931, 9.111], [1.614, 0.931, 5.872], [0.0, 1.863, 11.726], [-0.0, 1.866, 13.708], [1.62, 0.929, 14.327], [1.612, 0.931, 11.089], [-1.609, 4.659, 1.29], [-1.614, 4.66, 3.266], [-0.0, 3.729, 3.897], [0.0, 3.73, 0.643], [-1.614, 4.659, 6.502], [-1.614, 4.658, 8.48], [-0.0, 3.726, 9.11], [0.0, 3.727, 5.873], [-1.614, 4.657, 11.718], [-1.614, 4.658, 13.696], [-0.0, 3.735, 14.336], [-0.0, 3.725, 11.088], [3.228, 1.866, 1.286], [3.228, 1.865, 3.263], [4.841, 0.933, 3.895], [4.845, 0.935, 0.661], [3.228, 1.863, 6.502], [3.228, 1.862, 8.48], [4.843, 0.931, 9.111], [4.842, 0.931, 5.872], [3.228, 1.863, 11.715], [3.228, 1.865, 13.692], [4.836, 0.929, 14.327], [4.844, 0.931, 11.089], [1.609, 4.659, 1.29], [1.614, 4.66, 3.266], [3.228, 3.728, 3.894], [3.228, 3.731, 0.66], [1.614, 4.659, 6.502], [1.614, 4.658, 8.48], [3.228, 3.726, 9.109], [3.228, 3.727, 5.872], [1.614, 4.657, 11.718], [1.614, 4.658, 13.696], [3.228, 3.727, 14.329], [3.228, 3.727, 11.086], [-0.0, 1.862, 16.922], [-0.0, 1.892, 18.881], [1.595, 0.942, 19.527], [1.603, 0.941, 16.303], [0.0, 1.874, 22.152], [0.0, 1.859, 24.129], [1.62, 0.917, 24.738], [1.607, 0.932, 21.507], [-1.611, 4.671, 16.928], [-1.602, 4.664, 18.908], [-0.0, 3.734, 19.53], [-0.0, 3.718, 16.316], [-1.61, 4.655, 22.132], [-1.614, 4.647, 24.109], [-0.0, 3.728, 24.754], [0.0, 3.726, 21.489], [3.228, 1.855, 16.928], [3.228, 1.868, 18.908], [4.861, 0.942, 19.527], [4.853, 0.941, 16.303], [3.228, 1.861, 22.123], [3.228, 1.852, 24.102], [4.836, 0.917, 24.738], [4.849, 0.932, 21.507], [1.61, 4.67, 16.928], [1.601, 4.664, 18.908], [3.228, 3.744, 19.519], [3.228, 3.729, 16.306], [1.611, 4.655, 22.132], [1.614, 4.647, 24.109], [3.228, 3.712, 24.738], [3.228, 3.727, 21.5], [0.0, 1.853, 27.332], [0.0, 1.887, 29.291], [1.598, 0.938, 29.935], [1.604, 0.932, 26.714], [-1.612, 4.662, 27.339], [-1.602, 4.659, 29.318], [-0.0, 3.731, 29.937], [-0.0, 3.71, 26.731], [3.228, 1.847, 27.337], [3.228, 1.865, 29.315], [4.858, 0.938, 29.935], [4.852, 0.932, 26.714], [1.612, 4.662, 27.339], [1.602, 4.659, 29.318], [3.228, 3.74, 29.931], [3.228, 3.72, 26.714]]}, "run_times": ["r²SCAN+rVV10 relaxation of a strained layer in VASP, 2 runs (4 to 32 atoms): 170 to 1,713 s each on 16 vCPUs (AMD EPYC, Intel Xeon).", "r²SCAN and HSE06 levels of a strained layer in VASP, 2 runs (4 to 32 atoms): 267 to 2,858 s each on 16 vCPUs (AMD EPYC, Intel Xeon).", "r²SCAN levels of a strained layer, without and with spin–orbit coupling, in VASP, 2 runs (4 to 32 atoms): 101 to 631 s each on 16 vCPUs (AMD EPYC).", "r²SCAN relaxation of the superlattice in VASP, 2 runs (96 atoms): 830 to 1,269 s each on 60 vCPUs (Intel Xeon)."]}